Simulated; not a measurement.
{"material": "amorphous Zn₀.₉Ga₀.₁O₀.₇₆N₀.₁₉ on GaN", "family": "amorphous insulators on GaN and silicon carbide", "design": {"channel": "GaN", "host": "Zn", "guest": "Ga", "share": 0.1, "nitrogen": 0.2}, "what": "one cell of amorphous Zn₀.₉Ga₀.₁O₀.₇₆N₀.₁₉", "formula": "Ga7Zn63N13O54", "method": "Quenched from the melt with the learned potential PET-MAD, which also gave the vibrations, and relaxed with its cell in r²SCAN (our DFT code). The gap with vibrations is from one snapshot, so its difference from the gap at rest is noisy. A gap is at Γ. It passes over one filled level for every 20 anions, and up to as many empty ones that are spread over fewer than ten atoms. The optical permittivity is from r²SCAN in VASP.", "check_against_measurements": {"summary": "Barriers for holes were compared with 18 photoemission values from three groups, mostly of simple oxides on GaN. A change of insulator within one group's values was 0.63 eV off, against 1.03 eV for predicting no change, but among the metal oxides alone it was hardly better than predicting no change. Barriers for electrons failed the same check (1.6 eV off, no better than no change), and oxynitrides, the interface's own dipole and the other properties are unchecked.", "properties": {"barrier for holes": {"bar": "missed, with an error in a change of 0.63 eV, where 0.5 was allowed and predicting no change gives 1.03", "least_change_taken_as_resolved": "0.65 eV"}}, "failed": {"barrier for electrons": "an error in a change of 1.63 eV, against a bar of 0.50 and 1.60 for predicting no change"}}, "known_limit": "Against 12 measured cases on GaN and SiC, ten of this method's conduction edges were within about 0.8 eV, as often high as low. MgO's was about 3 eV too low, and that of an oxide of Al and Ti 1.5 eV too high. So a change in the barrier for electrons between insulators was no better than predicting none.", "caveats": ["By our own rule, a cell is partly crystallised if its cations' strongest Bragg peak is over half a perfect crystal's. Glassy ones have 0.15 to 0.4 of it, and some lie between.", "The hybrid's gaps of these glasses can miss those of real films by about 2 eV either way. Silica's is 9.9 eV against a measured 8.9 (Afanas'ev and Stesmans, 2000), and MgO's barriers on GaN are 2.3 eV for holes and 0.1 for electrons, against a measured 1.2 and 2.8 (Supardan and colleagues, 2019)."], "quench_ps": 15.0, "partly_crystallised": false, "density_g_cm3": 5.201, "optical_permittivity_zz": 5.015, "gap_ev": {"r2scan": 0.922, "hse06": 1.931, "dielectric_dependent_pbe0": 2.223, "dielectric_dependent_pbe0_with_vibrations": 2.171}, "cations": {"Ga": {"anions_around": 4.0, "median_bond_angstrom": 1.88}, "Zn": {"anions_around": 3.651, "median_bond_angstrom": 1.979}}, "largest_force_left_ev_angstrom": 0.024, "structure_from_learned_potential": {"lattice_angstrom": [[12.183, 0.0, 0.0], [0.0, 12.183, 0.0], [0.0, 0.0, 12.183]], "sites_fractional": [["O", 0.4654, 0.8683, 0.1796], ["Zn", 0.818, 0.003, 0.3993], ["O", 0.0028, 0.6354, 0.9954], ["O", 0.7603, 0.7033, 0.6549], ["Zn", 0.478, 0.2487, 0.4188], ["O", 0.5723, 0.3706, 0.0845], ["Zn", 0.4798, 0.5078, 0.1653], ["Zn", 0.9604, 0.9267, 0.775], ["Zn", 0.7381, 0.0543, 0.8247], ["O", 0.7382, 0.4635, 0.6313], ["Zn", 0.7683, 0.858, 0.9272], ["N", 0.7204, 0.9288, 0.5038], ["O", 0.155, 0.4388, 0.8992], ["O", 0.3722, 0.6362, 0.822], ["Zn", 0.5998, 0.0738, 0.0428], ["O", 0.3446, 0.7461, 0.5872], ["Zn", 0.0058, 0.0835, 0.2454], ["Zn", 0.4518, 0.8666, 0.0212], ["Zn", 0.0611, 0.6328, 0.154], ["O", 0.7576, 0.1997, 0.0898], ["Ga", 0.059, 0.676, 0.6467], ["O", 0.2957, 0.9995, 0.4954], ["Ga", 0.2268, 0.3034, 0.9085], ["Zn", 0.6752, 0.4237, 0.7764], ["Zn", 0.4702, 0.4028, 0.9461], ["O", 0.523, 0.1441, 0.5298], ["Zn", 0.7356, 0.7927, 0.4045], ["O", 0.7314, 0.6172, 0.1231], ["Zn", 0.2319, 0.951, 0.3615], ["O", 0.7991, 0.9093, 0.7814], ["O", 0.7221, 0.0078, 0.9791], ["N", 0.9919, 0.5715, 0.557], ["Zn", 0.4125, 0.0145, 0.189], ["Zn", 0.3808, 0.6575, 0.978], ["O", 0.9022, 0.5312, 0.7962], ["Zn", 0.3652, 0.44, 0.3709], ["Zn", 0.5701, 0.5796, 0.3915], ["Zn", 0.2582, 0.6928, 0.4611], ["Zn", 0.2573, 0.5266, 0.811], ["Zn", 0.7031, 0.8573, 0.6562], ["Zn", 0.447, 0.9245, 0.7815], ["Zn", 0.8626, 0.1102, 0.0141], ["O", 0.5782, 0.2282, 0.2952], ["Zn", 0.9405, 0.2837, 0.4838], ["Zn", 0.6936, 0.3149, 0.997], ["Zn", 0.0637, 0.73, 0.88], ["O", 0.5855, 0.4983, 0.886], ["Zn", 0.2888, 0.7476, 0.7492], ["O", 0.934, 0.3911, 0.1249], ["O", 0.2713, 0.7902, 0.3287], ["N", 0.3814, 0.2748, 0.9026], ["Zn", 0.2339, 0.836, 0.1645], ["O", 0.0758, 0.7999, 0.1674], ["O", 0.5557, 0.6003, 0.5646], ["O", 0.143, 0.1829, 0.5495], ["Zn", 0.7894, 0.9014, 0.1701], ["O", 0.0647, 0.8896, 0.901], ["Zn", 0.9977, 0.446, 0.2718], ["Zn", 0.3977, 0.2891, 0.7427], ["Zn", 0.8528, 0.2356, 0.7688], ["Zn", 0.2876, 0.4727, 0.579], ["Zn", 0.2649, 0.8902, 0.6022], ["O", 0.4737, 0.9982, 0.9262], ["Zn", 0.9144, 0.6375, 0.4306], ["O", 0.0736, 0.9673, 0.387], ["O", 0.1365, 0.4947, 0.1724], ["O", 0.6872, 0.8372, 0.2581], ["O", 0.1533, 0.6506, 0.7668], ["Zn", 0.9972, 0.8524, 0.2937], ["O", 0.2866, 0.4048, 0.7072], ["Zn", 0.9054, 0.4657, 0.6461], ["O", 0.2576, 0.9923, 0.2087], ["Zn", 0.1918, 0.1181, 0.1178], ["Zn", 0.6506, 0.5799, 0.9957], ["O", 0.8641, 0.8337, 0.052], ["N", 0.5088, 0.6305, 0.2551], ["N", 0.739, 0.1406, 0.6977], ["Zn", 0.6043, 0.7335, 0.1761], ["O", 0.147, 0.2094, 0.8145], ["Ga", 0.2955, 0.1438, 0.5398], ["O", 0.5383, 0.725, 0.0008], ["Zn", 0.1627, 0.2645, 0.3751], ["O", 0.7503, 0.6965, 0.8977], ["O", 0.3444, 0.1529, 0.6807], ["N", 0.2567, 0.5319, 0.4457], ["O", 0.9452, 0.6001, 0.27], ["O", 0.2046, 0.2859, 0.06], ["N", 0.4688, 0.1352, 0.1039], ["Zn", 0.7833, 0.5607, 0.268], ["O", 0.0066, 0.0587, 0.075], ["Zn", 0.0954, 0.2623, 0.6787], ["O", 0.1333, 0.7797, 0.5587], ["Zn", 0.8292, 0.0545, 0.6046], ["N", 0.2373, 0.0648, 0.9655], ["Zn", 0.0142, 0.503, 0.8996], ["Zn", 0.4073, 0.7448, 0.2722], ["Zn", 0.2706, 0.4321, 0.1231], ["O", 0.8837, 0.9892, 0.2605], ["O", 0.9471, 0.3088, 0.6524], ["O", 0.3172, 0.2465, 0.4287], ["Ga", 0.4973, 0.2689, 0.1757], ["O", 0.116, 0.1867, 0.243], ["O", 0.3896, 0.3755, 0.222], ["O", 0.3812, 0.5112, 0.0364], ["O", 0.9105, 0.7998, 0.4133], ["O", 0.7815, 0.4003, 0.2993], ["Zn", 0.8568, 0.6711, 0.0451], ["Zn", 0.0074, 0.8649, 0.5188], ["O", 0.5448, 0.339, 0.6994], ["Ga", 0.3836, 0.1289, 0.9693], ["O", 0.8915, 0.1334, 0.4671], ["Zn", 0.6446, 0.3658, 0.3497], ["O", 0.2975, 0.7952, 0.0207], ["Ga", 0.8407, 0.668, 0.776], ["Zn", 0.6102, 0.2056, 0.6492], ["Zn", 0.6057, 0.026, 0.5029], ["N", 0.5179, 0.4163, 0.428], ["N", 0.0419, 0.3648, 0.3995], ["N", 0.2871, 0.9136, 0.7627], ["Zn", 0.5829, 0.7352, 0.8487], ["Zn", 0.4914, 0.7248, 0.6318], ["Zn", 0.0722, 0.3449, 0.1018], ["N", 0.5595, 0.8295, 0.7274], ["Zn", 0.8157, 0.3077, 0.1821], ["N", 0.7359, 0.6296, 0.4127], ["Zn", 0.2533, 0.0754, 0.7838], ["Zn", 0.0744, 0.0971, 0.9207], ["Zn", 0.2319, 0.9074, 0.9203], ["O", 0.9237, 0.1093, 0.8631], ["Ga", 0.7125, 0.5961, 0.5619], ["Zn", 0.545, 0.4369, 0.58], ["O", 0.7637, 0.3277, 0.8646], ["Zn", 0.0112, 0.8986, 0.0532], ["Zn", 0.1004, 0.4933, 0.4681], ["Zn", 0.0419, 0.075, 0.5028], ["O", 0.9649, 0.754, 0.7471], ["O", 0.9736, 0.9809, 0.6235]]}, "structure_after_r2scan": {"lattice_angstrom": [[12.399, 0.001, 0.339], [0.001, 11.885, 0.029], [0.339, 0.029, 12.257]], "sites_fractional": [["O", 0.4894, 0.8939, 0.1725], ["Zn", 0.8173, 0.9972, 0.3988], ["O", 0.0187, 0.6337, 0.9946], ["O", 0.7679, 0.691, 0.6614], ["Zn", 0.4599, 0.2433, 0.4152], ["O", 0.5666, 0.39, 0.0766], ["Zn", 0.479, 0.5226, 0.1631], ["Zn", 0.9187, 0.9412, 0.7716], ["Zn", 0.6502, 0.0226, 0.8144], ["O", 0.7546, 0.4539, 0.6326], ["Zn", 0.7646, 0.8472, 0.9452], ["N", 0.7191, 0.9236, 0.5108], ["O", 0.1734, 0.4305, 0.8727], ["O", 0.3727, 0.6496, 0.8335], ["Zn", 0.6245, 0.0963, 0.0848], ["O", 0.3348, 0.7189, 0.586], ["Zn", 0.0009, 0.0925, 0.2276], ["Zn", 0.4924, 0.8771, 0.0165], ["Zn", 0.0617, 0.63, 0.1543], ["O", 0.7515, 0.2024, 0.08], ["Ga", 0.058, 0.6769, 0.6518], ["O", 0.2936, 0.9951, 0.4976], ["Ga", 0.2337, 0.2921, 0.9075], ["Zn", 0.6699, 0.4214, 0.7673], ["Zn", 0.47, 0.4195, 0.9384], ["O", 0.527, 0.145, 0.5193], ["Zn", 0.7434, 0.7859, 0.4163], ["O", 0.7376, 0.6023, 0.1248], ["Zn", 0.2317, 0.9654, 0.3618], ["O", 0.7637, 0.9043, 0.7992], ["O", 0.7241, 0.9855, 0.0334], ["N", 0.9942, 0.573, 0.5603], ["Zn", 0.4119, 0.0302, 0.1787], ["Zn", 0.3807, 0.6732, 0.9917], ["O", 0.9259, 0.5319, 0.7942], ["Zn", 0.3596, 0.4505, 0.3687], ["Zn", 0.5703, 0.5764, 0.3991], ["Zn", 0.2418, 0.7062, 0.4377], ["Zn", 0.28, 0.5252, 0.806], ["Zn", 0.6989, 0.8403, 0.6622], ["Zn", 0.4459, 0.9151, 0.7717], ["Zn", 0.8516, 0.0949, 0.0016], ["O", 0.5632, 0.2303, 0.285], ["Zn", 0.9342, 0.2815, 0.4958], ["Zn", 0.6899, 0.3298, 0.9978], ["Zn", 0.0605, 0.7468, 0.8801], ["O", 0.584, 0.5234, 0.8698], ["Zn", 0.2826, 0.7486, 0.7538], ["O", 0.9381, 0.3651, 0.1453], ["O", 0.2863, 0.8055, 0.3198], ["N", 0.3897, 0.2866, 0.8905], ["Zn", 0.2369, 0.8436, 0.1689], ["O", 0.0837, 0.7998, 0.1728], ["O", 0.5629, 0.5982, 0.5671], ["O", 0.1274, 0.1666, 0.5691], ["Zn", 0.7855, 0.9128, 0.1651], ["O", 0.0896, 0.9003, 0.918], ["Zn", 0.9961, 0.4374, 0.2792], ["Zn", 0.4017, 0.2985, 0.7316], ["Zn", 0.8253, 0.2152, 0.7737], ["Zn", 0.3034, 0.5452, 0.5723], ["Zn", 0.2551, 0.8843, 0.6036], ["O", 0.5084, 0.0063, 0.8975], ["Zn", 0.917, 0.6304, 0.4332], ["O", 0.0745, 0.9686, 0.3885], ["O", 0.1322, 0.4881, 0.1757], ["O", 0.7027, 0.8368, 0.2728], ["O", 0.1516, 0.651, 0.767], ["Zn", 0.9973, 0.8579, 0.295], ["O", 0.3543, 0.4535, 0.6797], ["Zn", 0.9124, 0.4582, 0.6517], ["O", 0.2618, 0.0059, 0.2085], ["Zn", 0.2117, 0.1236, 0.1062], ["Zn", 0.6532, 0.6016, 0.99], ["O", 0.8732, 0.8237, 0.0583], ["N", 0.5132, 0.6355, 0.2645], ["N", 0.7136, 0.1238, 0.7077], ["Zn", 0.6417, 0.7127, 0.2085], ["O", 0.1403, 0.1965, 0.8279], ["Ga", 0.2754, 0.142, 0.5433], ["O", 0.5419, 0.7267, 0.9814], ["Zn", 0.1596, 0.2618, 0.3672], ["O", 0.7757, 0.6839, 0.9125], ["O", 0.3329, 0.1691, 0.6737], ["N", 0.2467, 0.5434, 0.4334], ["O", 0.9434, 0.5934, 0.2712], ["O", 0.2143, 0.2916, 0.0575], ["N", 0.4791, 0.1487, 0.0908], ["Zn", 0.7882, 0.5477, 0.2732], ["O", 0.997, 0.0626, 0.0652], ["Zn", 0.0649, 0.2301, 0.702], ["O", 0.1329, 0.7834, 0.5577], ["Zn", 0.8082, 0.0476, 0.6045], ["N", 0.2719, 0.0731, 0.9592], ["Zn", 0.0436, 0.5134, 0.8844], ["Zn", 0.4302, 0.7703, 0.2607], ["Zn", 0.269, 0.438, 0.1227], ["O", 0.888, 0.9907, 0.2591], ["O", 0.9324, 0.2916, 0.6622], ["O", 0.3017, 0.2304, 0.4194], ["Ga", 0.4899, 0.2832, 0.1696], ["O", 0.1152, 0.1911, 0.2292], ["O", 0.3833, 0.3857, 0.2202], ["O", 0.3819, 0.5222, 0.0401], ["O", 0.9133, 0.7971, 0.4163], ["O", 0.7664, 0.3866, 0.3049], ["Zn", 0.8681, 0.658, 0.0452], ["Zn", 0.0042, 0.862, 0.5197], ["O", 0.5522, 0.3414, 0.6926], ["Ga", 0.4133, 0.1382, 0.9542], ["O", 0.8774, 0.1325, 0.4705], ["Zn", 0.6275, 0.362, 0.3561], ["O", 0.3184, 0.8143, 0.0324], ["Ga", 0.8479, 0.6627, 0.7796], ["Zn", 0.6082, 0.2051, 0.6372], ["Zn", 0.6031, 0.0184, 0.5008], ["N", 0.4986, 0.414, 0.4325], ["N", 0.0394, 0.3582, 0.4067], ["N", 0.2914, 0.9143, 0.7583], ["Zn", 0.5385, 0.6799, 0.8208], ["Zn", 0.4828, 0.7293, 0.6133], ["Zn", 0.0774, 0.3219, 0.1213], ["N", 0.5524, 0.8108, 0.7212], ["Zn", 0.8072, 0.2962, 0.1866], ["N", 0.7404, 0.6204, 0.4169], ["Zn", 0.2644, 0.0784, 0.7886], ["Zn", 0.0662, 0.0773, 0.916], ["Zn", 0.2504, 0.9118, 0.928], ["O", 0.9191, 0.0901, 0.852], ["Ga", 0.7167, 0.584, 0.5663], ["Zn", 0.5018, 0.4445, 0.587], ["O", 0.7548, 0.3312, 0.8617], ["Zn", 0.0127, 0.8936, 0.0616], ["Zn", 0.1033, 0.4884, 0.4707], ["Zn", 0.0256, 0.0767, 0.5002], ["O", 0.9636, 0.7679, 0.7553], ["O", 0.9526, 0.9774, 0.6196]]}, "run_times": ["r²SCAN and HSE06 on the channel's crystal in our DFT code (4 atoms): 11 s on 16 vCPUs (Intel Xeon).", "melt, quench and vibrations of the glass with PET-MAD, 6 runs (137 atoms): 2,970 to 6,340 s each on 4 vCPUs (AMD EPYC).", "r²SCAN relaxation of the glass in our DFT code, 6 runs (137 atoms): 300 to 869 s each on 16 vCPUs (Intel Xeon).", "levels of the glass in our DFT code, once with HSE06 and twice with dielectric-dependent PBE0, 6 runs (137 atoms): 834 to 1,335 s each on 16 vCPUs (Intel Xeon).", "melt and quench of the insulator on the channel with PET-MAD, 10 runs (329 atoms): 1,541 to 2,357 s each on 16 vCPUs (AMD EPYC).", "r²SCAN relaxation of the stack in our DFT code, 10 runs (419 atoms): 474 to 959 s each on 16 vCPUs (Intel Xeon)."]}